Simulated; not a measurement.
{"property": "energy of a planar fault", "host": "Cu", "host_structure": "fcc", "fault": "coherent twin boundary on (1 1 1)", "condition": "−3% of normal strain", "series": ["The coherent twin boundary on (1 1 1) in fcc Cu, by normal strain"], "definition": "The energy is the excess over the perfect crystal, for each unit of the fault's area. The strain lies along the normal, with the plane's lattice held. Every functional's energy is at r²SCAN's constant normal stress, and counts the work done against that, which is most of the strain's effect, so their agreement on it says little.", "method": "r²SCAN, with plane waves and PAW, in a periodic cell of 18 atoms with no vacuum, and two boundaries in its 36 Å. The stacking defines the structure, so none was searched for. The atoms and the cell relaxed along the normal, keeping the threefold symmetry. The plane waves faded out smoothly about a cutoff of 450 eV, with Gaussian smearing of 0.2 eV, and energies are taken to zero width. It was relaxed on 24×24×2 k-points, and its energy is on 44×44×3. The DFT code's search for lower electronic states ran on each final structure, on the coarser mesh, and included magnetic ones. PBEsol, RPBE and LDA repeated it as single points on r²SCAN's structures, at 360, 360 and 360 eV. The structures were scaled by 0.997 for PBEsol, 1.027 for RPBE and 0.984 for LDA, which brings the pure host to that functional's own volume. There is no spin–orbit coupling, and no vibration or temperature. Neighbours are listed out to 3.08 Å, or to 1.22 times the nearest one's distance if that is more.", "known_errors": "Against measured intrinsic faults in eight fcc metals, three of them from compilations, the median error was 7% (11 mJ/m²) in r²SCAN, 9% in PBEsol and 21% in RPBE. Other stackings weren't checked, nor any hcp metal but Co. Cells half as long again moved 14 faults' energies by 1.2 mJ/m² (0.5%) on average, and at most by 9 (2.5%). A metal's expansion is an estimate, corrected by the finer mesh's stress and a guessed stiffness, and can differ by 0.05 Å from its relaxed structure's. The effect of strain or of carriers hasn't been checked against measurements.", "fault_energy_mJ_per_m2": {"r2SCAN": 30.6, "PBEsol": 28.8, "RPBE": 26.0, "LDA": 30.6}, "agreement": "The methods agree on the sign. They span 4.6, or 16% of their mean size.", "at_the_fault_r2SCAN": {"energy_for_each_cell_of_the_plane_meV": 10.6, "area_of_that_cell_ang2": 5.54, "on_the_coarser_mesh_mJ_per_m2": 20.2, "expansion_along_the_normal_ang": 0.01, "layers_by_cubic_or_hexagonal_stacking": "cccchcccccccchcccc", "nearest_inequivalent_atoms": [{"element": "Cu", "height_ang": -4.01, "stacking": "cubic", "neighbours_ang": "6 Cu at 2.477, 6 Cu at 2.528", "bader_charge_e": 0.0}, {"element": "Cu", "height_ang": -2.01, "stacking": "cubic", "neighbours_ang": "6 Cu at 2.479, 6 Cu at 2.528", "bader_charge_e": 0.0}, {"element": "Cu", "height_ang": 0.0, "stacking": "hexagonal", "neighbours_ang": "6 Cu at 2.481, 6 Cu at 2.528", "bader_charge_e": 0.0}]}, "perfect_crystal_r2SCAN": {"space_group": "Fm-3m (225)", "unstrained_cell_to_which_the_indices_refer": {"a_ang": 3.576, "b_ang": 3.576, "c_ang": 3.576, "alpha": 90.0, "beta": 90.0, "gamma": 90.0}, "bulk_modulus_at_fixed_shape_and_sites_GPa": 162, "stress_xx_yy_zz_GPa_tension_positive": [-3.5, -3.5, -9.6], "atoms": [{"element": "Cu", "neighbours_ang": "6 Cu at 2.478, 6 Cu at 2.528", "bader_charge_e": 0.0}]}, "structure_r2SCAN": {"space_group": "P6_3/mmc (194)", "cell_ang": [[2.528, 0.0, 0.0], [1.264, 2.19, 0.0], [0.0, 0.0, 36.055]], "atoms_ang": ["Cu 0.000 0.000 -0.005", "Cu 2.528 1.460 1.997", "Cu 1.264 0.730 4.000", "Cu 0.000 0.000 6.001", "Cu 2.528 1.460 8.007", "Cu 0.000 0.000 10.014", "Cu 1.264 0.730 12.015", "Cu 2.528 1.460 14.017", "Cu 0.000 0.000 16.020", "Cu 1.264 0.730 18.022", "Cu 2.528 1.460 20.025", "Cu 0.000 0.000 22.027", "Cu 1.264 0.730 24.028", "Cu 2.528 1.460 26.035", "Cu 1.264 0.730 28.041", "Cu 0.000 0.000 30.043", "Cu 2.528 1.460 32.045", "Cu 1.264 0.730 34.048"]}, "run_times": ["r²SCAN relaxation of the perfect crystal, in the DFT code (1 atoms): 12 s on 8 vCPUs (AMD EPYC).", "r²SCAN relaxation of a fault, with single points of it and of the perfect crystal, in the DFT code, in which at least one calculation stopped for want of memory (18 atoms): 429 s on 16 vCPUs (AMD EPYC).", "PBEsol search for the perfect crystal's volume, in the DFT code (1 atoms): 4 s on 8 vCPUs (AMD EPYC).", "PBEsol single points on r²SCAN's structures, in the DFT code (18 atoms): 82 s on 16 vCPUs (AMD EPYC).", "RPBE search for the perfect crystal's volume, in the DFT code (1 atoms): 6 s on 8 vCPUs (AMD EPYC).", "RPBE single points on r²SCAN's structures, in the DFT code (18 atoms): 91 s on 16 vCPUs (AMD EPYC).", "LDA search for the perfect crystal's volume, in the DFT code (1 atoms): 4 s on 8 vCPUs (AMD EPYC).", "LDA single points on r²SCAN's structures, in the DFT code (18 atoms): 73 s on 16 vCPUs (AMD EPYC)."]}